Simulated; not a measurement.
{"formula": "TaNb2Mn", "space_group": "I4/mmm", "property": "relaxed structure and formation energy", "method": {"name": "r²SCAN", "program": "dft", "known_error": "On alloys and other crystals with few anions or none in our tests, it missed measured formation enthalpies by 0.05 eV per atom and volumes by 1.5% on average. Its competing phases and elements may have used any of our builds. Put on one zero, their energies agreed within 0.13 meV per atom in nine of ten, but about one magnetic run in fifty ended in another state."}, "notes": ["A learned potential took the relaxation's first steps, and DFT finished it. No distortion of lower symmetry was looked for, except any that an order of spins or orbitals brings, so the crystal may be unstable against one.", "The values with spin–orbit coupling rest on a further run, with no atom moved. All the others leave it out.", "The hull is built from a list of measured and predicted phases of these elements, in the same method. Most of those were relaxed by a learned potential and then loosely by DFT, which in a few left the potential's cell as it was.", "In our tests the cohesive energies of 22 transition metals missed by 0.4 eV per atom on average, and a compound carries its elements' errors in proportion.", "The states at the Fermi level are averaged over about 0.1 eV.", "A label such as Nb1 counts that element's sites, in the structure's order.", "The formation energy is relative to bcc Ta, bcc Nb and antiferromagnetic δ-Mn (lower in r²SCAN than its usual form).", "Our list of phases has no other structure of this formula, so none was compared."], "structure": {"cell": {"a": 4.451, "c": 13.022}, "sites": [["Ta", "4e", 0, 0, 0.1354], ["Nb", "4c", 0, 0.5, 0], ["Nb", "4e", 0, 0, 0.3659], ["Mn", "4d", 0, 0.5, 0.25]], "relaxed_in": "r²SCAN", "before_relaxation": {"source": "a calculated one from the Alexandria database", "space_group": "I4/mmm", "cell": {"a": 4.49, "c": 12.998}, "sites": [["Ta", "4e", 0, 0, 0.1342], ["Nb", "4c", 0, 0.5, 0], ["Nb", "4e", 0, 0, 0.3668], ["Mn", "4d", 0, 0.5, 0.25]]}}, "values": {"formation_energy_eV_per_atom": 0.037, "energy_above_hull_meV_per_atom": 103, "cohesive_energy_eV_per_atom": 5.98, "band_gap_eV": 0.0, "states_at_fermi_level_per_eV_per_atom": 0.67, "unenhanced_sommerfeld_coefficient_mJ_per_K2_per_mol_of_atoms": 1.58, "density_g_per_cm3": 10.86, "volume_Å3_per_atom": 16.12, "magnetic_order": "none", "formation_energy_with_spin_orbit_eV_per_atom": 0.032, "band_gap_with_spin_orbit_eV": 0.0, "states_at_fermi_level_with_spin_orbit_per_eV_per_atom": 0.67, "dimensions_of_bonding": 3, "is_polar": false, "nearest_neighbours_Å": {"Ta–Mn": 2.68, "Nb–Mn": 2.69, "Nb–Nb": 2.83}, "neighbours": {"Ta": "4 Mn at 2.68 Å, 9 Nb (4 at 2.84, 1 at 3.00 and 4 at 3.15 Å) and 1 Ta at 3.53 Å", "Nb1": "8 Nb (4 at 2.83 and 4 at 3.15 Å), 4 Ta at 2.84 Å and 2 Mn at 3.26 Å", "Nb2": "4 Mn at 2.69 Å, 5 Nb (4 at 2.83 and 1 at 3.49 Å) and 5 Ta (1 at 3.00 and 4 at 3.15 Å)", "Mn": "4 Ta at 2.68 Å, 6 Nb (4 at 2.69 and 2 at 3.26 Å) and 4 Mn at 3.15 Å"}, "lowest_mixture_of_other_formulas": [{"formula": "TaMn", "space_group": "Pm-3m", "share_of_atoms": 0.5, "formation_energy_eV_per_atom": -0.131, "structure_is_by_analogy": true}, {"formula": "Nb", "share_of_atoms": 0.5}], "energy_above_that_mixture_meV_per_atom": 103}, "notes_on_the_results": {"notes": ["This is the lowest state found from 13 collinear starts. With the two compared states relaxed and with the full k-points, this state lies 78 meV per Mn below parallel spins. Of the final runs with clear moments, the lowest is antiferromagnetic, with moments of up to 2.7 μB, and lies 39 meV per Mn above the ground state."]}, "run_times": {"relaxation_and_ground_state": ["The learned potential PET-OMat, first guess at the structure, which DFT may not use (8 atoms): 11 s on 4 vCPUs (AMD EPYC).", "r²SCAN single point, 12 runs: from 8 s (8 atoms, 392 k-points, light settings) to 53 s (16 atoms, 144 k-points, spin-polarised, light settings) on 4 vCPUs (AMD EPYC), summing to 4.1 min.", "r²SCAN single point, 7 runs (16 atoms, spin-polarised): from 13 s (196 k-points, light settings) to 35 s (288 k-points, light settings) on 16 vCPUs (AMD EPYC), summing to 2.3 min.", "r²SCAN relaxation (8 atoms, 288 k-points, 6 steps): 17 s on 4 vCPUs (AMD EPYC).", "r²SCAN relaxation, 3 runs (spin-polarised): from 13 s (8 atoms, 256 k-points, 7 steps) to 31 s (16 atoms, 128 k-points, 6 steps) on 16 vCPUs (AMD EPYC), summing to 61 s.", "r²SCAN single point, 2 runs (spin-polarised, light settings): 34 s (8 atoms, 288 k-points) and 9.6 min (16 atoms, 144 k-points) on 4 vCPUs (AMD EPYC).", "r²SCAN single point with band energies (8 atoms, 400 k-points, bands at 172 k-points): 23 s on 4 vCPUs (AMD EPYC).", "r²SCAN single point with density of states (8 atoms, 147 k-points, 1,176-point k-mesh for the density of states): 16 s on 4 vCPUs (AMD EPYC).", "r²SCAN+SOC single point with density of states (8 atoms, 147 k-points, 1,176-point k-mesh for the density of states): 16 s on 16 vCPUs (AMD EPYC).", "Together these used 2.0 vCPU-hours."]}}